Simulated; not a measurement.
{"formula": "PuTe", "space_group": "Fm-3m", "property": "band gap", "method": {"name": "HSE06, without phonons or spin–orbit coupling", "program": "dft", "known_error": "In our tests HSE06 left no gap in two magnets that are measured to have one of about 1 eV or more."}, "notes": ["The calculation keeps the crystal's symmetry, so it could miss a gap that needs orbitals or charges to order, or atoms to pair.", "The remaining notes are on the crystal's structure and ground state.", "A partly filled 5f shell has several states in r²SCAN, and a calculation can end in one that is up to 0.1 eV per atom above the lowest, with another gap and another ranking of the magnetic orders. In our tests, r²SCAN's volumes for metals with moments on plutonium ran from 6% too small to 10% too large.", "The ground state's moments on plutonium are the spins alone, without the orbital moments that spin–orbit coupling brings. The real moments on plutonium, and their order, may be quite different, and in many such metals they vanish.", "DFT can miss strong correlation in the 5f bands of plutonium, so the real states at the Fermi level may be quite different.", "r²SCAN+rVV10 can give a metal moments that are too large, or that the real one lacks, and can choose the wrong order."], "caution": "Some of these results are doubtful; see the notes after them.", "structure": {"cell": {"a": 6.293}, "sites": [["Pu", "4a", 0, 0, 0], ["Te", "4b", 0.5, 0.5, 0.5]], "relaxed_in": "r²SCAN+rVV10", "starting_structure": "a measured one from the Crystallography Open Database"}, "values": {"band_gap_eV": 0.0}, "ground_state": {"method": "r²SCAN+rVV10", "program": "dft", "energy_above_hull_meV_per_atom": 0, "band_gap_eV": 0.0, "band_gap_with_spin_orbit_eV": 0.0, "magnetic_order": "antiferromagnetic"}, "notes_on_the_results": {"notes": ["HSE06's state is the lower of two that were found with the d or f orbitals filled differently, by 2 meV per atom.", "The remaining notes are on the crystal's structure and ground state.", "Its volume ends 7% larger than in the measured structure from which it began, which is beyond the usual error.", "A distortion to a lower symmetry strains the crystal by up to 2.8%, which is averaged out in the structure that is given."]}, "run_times": {"this_property": ["HSE06 single point with band energies, 4 runs (4 atoms, 108 k-points, bands at 7 k-points, spin-polarised): 4.9 to 9.6 min each on 16 vCPUs (AMD EPYC), summing to 31 min.", "PBEsol+U single point, 3 runs (4 atoms, 24 k-points, spin-polarised): 5 to 24 s each on 4 vCPUs (AMD EPYC), summing to 34 s.", "PBEsol+U search for the lowest filling of the orbitals (4 atoms, 24 k-points, spin-polarised, light settings): 51 s on 4 vCPUs (AMD EPYC).", "HSE06 single point with band energies, with its SCF unconverged (4 atoms, 108 k-points, bands at 7 k-points, spin-polarised): 46 s on 16 vCPUs (AMD EPYC).", "Together these used 8.5 vCPU-hours."]}}